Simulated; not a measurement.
{"formula": "FeRu3", "space_group": "Pmm2", "property": "Bader charges", "method": {"name": "r²SCAN, with Bader's analysis of the density", "program": "our DFT code", "known_error": "In our tests on over 100 crystals, our DFT code's and VASP's mean charges of an element differed by 0.01 e in the median, and by about 0.3 e at most, in perchlorates, where our DFT code's match a calculation with all the electrons."}, "notes": ["Sites are numbered by element in the order of the structure's list, and are given only where an element's atoms differ by 0.05 e or more.", "A Bader charge is not an oxidation state: in a salt it's usually smaller, and in an alloy it also counts how the atoms share the space.", "Our own script averages the atoms' charges, and gives any maximum of the density on a bond between two like atoms of a non-metal or metalloid to those atoms.", "Electrons between the atoms, as in an electride, count as an atom's unless the density has a maximum there.", "The remaining notes are on the crystal's structure and ground state.", "r²SCAN puts the magnetic metals Cr, Fe and Co too low in energy beside many of their compounds, so one that has been made can seem unstable, most of all where that element is among its competing phases.", "r²SCAN can give a metal moments that are too large, or that the real one lacks, and can choose the wrong order."], "values": {"mean_charges_e": {"Fe": 0.45, "Ru": -0.15}, "charges_of_unlike_sites_e": {"Ru1": -0.11, "Ru2": -0.15, "Ru3": -0.19}, "mean_basin_volumes_Å3": {"Fe": 10.2, "Ru": 14.1}}, "structure": {"cell": {"a": 2.709, "b": 4.218, "c": 4.599}, "sites": [["Fe", "1a", 0, 0, 0], ["Ru", "1b", 0, 0.5, 0.3378], ["Ru", "1c", 0.5, 0, 0.507], ["Ru", "1d", 0.5, 0.5, 0.8481]], "relaxed_in": "r²SCAN", "starting_structure": "a calculated one from the Alexandria database"}, "ground_state": {"method": "r²SCAN", "program": "our DFT code", "energy_above_hull_meV_per_atom": 78, "magnetic_order": "antiferromagnetic"}, "run_times": {"this_property": ["Our DFT code, r²SCAN single point with Bader charges (8 atoms, 864 k-points, spin-polarised): 30 s on 16 vCPUs (Intel Xeon)."]}}